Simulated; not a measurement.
{"formula": "Rb6I2Cl3", "space_group": "C2/m", "property": "orbital make-up of the electronic states", "method": {"name": "r²SCAN+rVV10, with Löwdin's projections of the states", "program": "our DFT code", "known_error": "In our tests on 61 crystals, our DFT code and VASP agreed within 0.05 eV on a centre and 1 point on a share nine times in ten, but another choice of orbitals often changes a share by 10 to 60% of itself, and typically moves a centre by 0.1 eV, or by 0.3 for an early metal's d and 0.7 for a metal's p."}, "notes": ["Our DFT code projects the states on free atoms' orbitals, made orthogonal by Löwdin's method, and our own script averages over energy, so counts and shares are approximate.", "A shell's centre is the mean energy of the middle 80% of its filled states, over all its element's atoms, and its marks are the means around their 10% and 90% points. Its count includes its share of the bonds, so a formally empty shell has one too.", "Energies are from the valence-band top, and states are counted down to −17 eV. A shell may have gaps between its marks, so its centre is a mean and needn't be a level. Weight in a distant band can pull a mark far out, and the centre too.", "The shares of the highest filled and the lowest empty state are means over any states that are degenerate with them. Those within 0.3 eV can differ, since a flatter band nearby can outweigh that state.", "These states are calculated without spin–orbit coupling, which would split I 5p and Rb 4p.", "The remaining notes are on the crystal's structure and ground state.", "r²SCAN+rVV10 can choose the wrong magnetic order, or give one to a crystal that really has none."], "caution": "Some of these results are doubtful; see the notes after them.", "values": {"filled_shells": {"Rb 4p": {"electrons_per_atom": 6.0, "centre_eV": -13.18, "lower_mark_eV": -13.3, "upper_mark_eV": -13.1}, "I 5p": {"electrons_per_atom": 5.7, "centre_eV": -4.24, "lower_mark_eV": -4.5, "upper_mark_eV": -4.0}, "Cl 3p": {"electrons_per_atom": 5.8, "centre_eV": -5.21, "lower_mark_eV": -5.4, "upper_mark_eV": -5.1}}, "shares_within_0.3_eV_of_the_valence_band_top_percent": {"I 5p": 3, "Cl 3p": 2, "the rest": 94}, "shares_within_0.3_eV_of_the_conduction_band_bottom_percent": {"I 5p": 3, "Cl 3p": 2, "the rest": 94}, "shares_of_the_highest_filled_state_percent": {"I 5p": 4, "Cl 3p": 3, "the rest": 93}, "shares_of_the_lowest_empty_state_percent": {"I 5p": 3, "Cl 3p": 2, "the rest": 95}}, "structure": {"cell": {"a": 8.416, "b": 14.568, "c": 8.465, "beta": 109.37}, "sites": [["Rb", "4i", 0.2678, 0, 0.2757], ["Rb", "8j", 0.2458, 0.1623, 0.7241], ["I", "4g", 0, 0.1664, 0], ["Cl", "2c", 0, 0, 0.5], ["Cl", "4h", 0, 0.3301, 0.5]], "relaxed_in": "r²SCAN+rVV10", "starting_structure": "a calculated one from the Alexandria database"}, "ground_state": {"method": "r²SCAN+rVV10", "program": "our DFT code", "energy_above_hull_meV_per_atom": 46, "magnetic_order": "antiferromagnetic"}, "notes_on_the_results": {"notes": ["The highest energy at which Rb 4p holds most of the states is −12.96 eV, and the next band begins 7.50 eV above that.", "The rest of the states lies in shells that aren't named, such as most elements' outer s, or in no orbital, as between the atoms. At the valence-band top and conduction-band bottom it is so large that the named shells are a poor description. Most metals' empty p shells aren't projected on, so their neighbours' counts and shares take in part of that weight.", "The remaining notes are on the crystal's structure and ground state.", "Each spin is spread over several atoms or lies between them. The spin density's absolute value adds up to 0.91 μB per formula unit, and the moments within atomic spheres, without their signs, to 0.08. The state that counts as parallel spins has a net moment of 0.99 μB per formula unit."]}, "run_times": {"this_property": ["Our DFT code, r²SCAN+rVV10 single point with density of states (22 atoms, 36 k-points, 252-point k-mesh for the density of states, spin-polarised): 3.3 min on 16 vCPUs (Intel Xeon)."]}}